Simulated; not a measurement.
{"material": "amorphous Sr₀.₉Si₀.₁O₀.₉₄N₀.₁ on monolayer WS₂", "family": "amorphous insulators on monolayer channels", "design": {"channel": "WS2", "host": "Sr", "guest": "Si", "share": 0.1, "nitrogen": 0.1}, "what": "one cell of amorphous Sr₀.₉Si₀.₁O₀.₉₄N₀.₁", "formula": "Sr45N6O46Si5", "method": "Quenched from the melt with the learned potential PET-MAD, which also gave the vibrations, and relaxed with its cell in r²SCAN (our DFT code). The gap with vibrations is from one snapshot, so its difference from the gap at rest is noisy. A gap is at Γ. It passes over one filled level for every 20 anions, and up to as many empty ones that are spread over fewer than ten atoms. The optical permittivity is from r²SCAN in VASP.", "check_against_measurements": {"summary": "This method failed its check, against 20 barriers for holes by photoemission on MoS₂ and WS₂ of one or more layers. A change of insulator was 1.31 eV off (root mean square), where 0.5 was allowed and predicting no change gives 1.28. The values were 1.0 eV off, and the worst, one each of TiO₂ and ZnO, 2.5 eV. Three changes of channel on silica were 0.95 eV off, against 0.57. Six conduction edges by internal photoemission were from 0.4 eV too low to 1.4 eV too high. These figures are from before hydrogen was tethered to the anions in the melt. The channel's gap, which the barrier for electrons subtracts, is unchecked, as are the density, the permittivity and the bonds.", "properties": {}}, "caveats": ["By our own rule, a cell is partly crystallised if its cations' strongest Bragg peak is over half a perfect crystal's. Glassy ones have 0.15 to 0.4 of it, and some lie between.", "The hybrid's gaps of these glasses can miss those of real films by about 2 eV either way. Silica's is 9.9 eV against a measured 8.9 (Afanas'ev and Stesmans, 2000)."], "quench_ps": 14.1, "partly_crystallised": false, "gap_ev": {"r2scan": 1.857, "hse06": 2.536, "dielectric_dependent_pbe0": 3.515, "dielectric_dependent_pbe0_with_vibrations": 3.412}, "cations": {"Si": {"anions_around": 4.0, "median_bond_angstrom": 1.673}, "Sr": {"anions_around": 5.311, "median_bond_angstrom": 2.547}}, "largest_force_left_ev_angstrom": 0.049, "structure_from_learned_potential": {"lattice_angstrom": [[12.467, 0.0, 0.0], [0.0, 12.467, 0.0], [0.0, 0.0, 12.467]], "sites_fractional": [["Si", 0.6631, 0.216, 0.4158], ["Sr", 0.9716, 0.6254, 0.0467], ["O", 0.6146, 0.402, 0.0372], ["Sr", 0.4251, 0.4133, 0.0178], ["Sr", 0.1828, 0.1144, 0.5995], ["O", 0.9752, 0.0633, 0.6011], ["O", 0.6093, 0.7153, 0.7282], ["Sr", 0.7159, 0.6697, 0.3575], ["O", 0.3157, 0.834, 0.0739], ["Sr", 0.8481, 0.9512, 0.389], ["Si", 0.8945, 0.1781, 0.9842], ["N", 0.7383, 0.3064, 0.3458], ["O", 0.2164, 0.4259, 0.4242], ["Sr", 0.5817, 0.963, 0.3486], ["Sr", 0.2815, 0.5719, 0.8569], ["Sr", 0.1114, 0.6979, 0.3345], ["Sr", 0.4505, 0.9817, 0.0325], ["Sr", 0.351, 0.8393, 0.4352], ["O", 0.5695, 0.1867, 0.7961], ["O", 0.3439, 0.3658, 0.8451], ["Sr", 0.7062, 0.1574, 0.1791], ["O", 0.1296, 0.6561, 0.9404], ["O", 0.3978, 0.4543, 0.5866], ["O", 0.5837, 0.5578, 0.438], ["O", 0.4288, 0.8687, 0.2487], ["Sr", 0.3765, 0.2101, 0.1909], ["O", 0.7004, 0.8413, 0.4196], ["N", 0.1095, 0.476, 0.7349], ["Si", 0.1633, 0.3055, 0.4036], ["O", 0.9541, 0.8153, 0.0628], ["Sr", 0.1434, 0.3195, 0.9031], ["Sr", 0.67, 0.5623, 0.9661], ["N", 0.6809, 0.6318, 0.1588], ["Sr", 0.4144, 0.266, 0.4635], ["Sr", 0.487, 0.7087, 0.1235], ["O", 0.057, 0.658, 0.5469], ["O", 0.2229, 0.3104, 0.0825], ["Sr", 0.7465, 0.8134, 0.1014], ["N", 0.8717, 0.5711, 0.4574], ["Sr", 0.924, 0.9872, 0.1319], ["Sr", 0.4026, 0.5139, 0.3914], ["O", 0.8646, 0.5819, 0.8788], ["O", 0.3385, 0.6986, 0.7134], ["O", 0.8767, 0.3283, 0.592], ["Sr", 0.483, 0.7673, 0.8539], ["Sr", 0.1698, 0.0251, 0.3465], ["O", 0.9943, 0.0692, 0.295], ["O", 0.0521, 0.3313, 0.3293], ["O", 0.4261, 0.9672, 0.8369], ["Sr", 0.4971, 0.6261, 0.6046], ["Sr", 0.0292, 0.6545, 0.778], ["Sr", 0.8843, 0.3992, 0.7785], ["Sr", 0.2327, 0.5937, 0.5837], ["Sr", 0.6774, 0.8494, 0.6047], ["Sr", 0.2514, 0.3475, 0.6709], ["O", 0.3717, 0.1851, 0.6281], ["Sr", 0.6148, 0.4406, 0.2251], ["O", 0.5852, 0.8454, 0.0027], ["O", 0.0493, 0.5585, 0.2128], ["Sr", 0.2078, 0.4481, 0.2148], ["O", 0.0097, 0.1086, 0.0035], ["O", 0.1135, 0.8843, 0.7808], ["O", 0.5333, 0.1527, 0.0607], ["O", 0.2945, 0.6627, 0.4188], ["Sr", 0.2984, 0.8879, 0.7053], ["O", 0.7338, 0.1088, 0.4547], ["O", 0.7042, 0.0005, 0.708], ["Sr", 0.1361, 0.8367, 0.9763], ["Sr", 0.9292, 0.203, 0.4442], ["Sr", 0.6673, 0.2549, 0.941], ["Sr", 0.8069, 0.1545, 0.6656], ["O", 0.494, 0.9115, 0.5388], ["O", 0.2997, 0.0223, 0.1757], ["O", 0.7477, 0.9726, 0.2212], ["Sr", 0.5395, 0.0785, 0.6279], ["N", 0.8864, 0.2245, 0.8581], ["O", 0.6879, 0.451, 0.7237], ["O", 0.8776, 0.7416, 0.6147], ["O", 0.7922, 0.092, 0.0061], ["O", 0.2144, 0.8513, 0.2683], ["Sr", 0.3753, 0.1615, 0.8315], ["Si", 0.3108, 0.8915, 0.1911], ["Si", 0.9306, 0.6831, 0.5058], ["Sr", 0.648, 0.0081, 0.8796], ["O", 0.8899, 0.2581, 0.0905], ["O", 0.4149, 0.4224, 0.22], ["O", 0.6055, 0.2613, 0.53], ["O", 0.9523, 0.7842, 0.4202], ["N", 0.2452, 0.2153, 0.3471], ["O", 0.1817, 0.1739, 0.7849], ["Sr", 0.0196, 0.4475, 0.5492], ["Sr", 0.7249, 0.429, 0.5197], ["O", 0.454, 0.6011, 0.9639], ["O", 0.2079, 0.9363, 0.5264], ["Sr", 0.9057, 0.4512, 0.283], ["Sr", 0.7663, 0.6231, 0.7214], ["Sr", 0.0323, 0.879, 0.5983], ["Sr", 0.0285, 0.066, 0.8098], ["Sr", 0.0727, 0.2097, 0.1697], ["Sr", 0.5246, 0.3542, 0.7081], ["O", 0.113, 0.2717, 0.5209], ["O", 0.5569, 0.17, 0.3443]]}, "structure_after_r2scan": {"lattice_angstrom": [[12.069, -0.028, 0.015], [-0.028, 12.702, -0.357], [0.015, -0.357, 12.495]], "sites_fractional": [["Si", 0.6582, 0.2305, 0.4145], ["Sr", 0.9789, 0.627, 0.0425], ["O", 0.6117, 0.391, 0.0097], ["Sr", 0.4156, 0.4083, 0.0207], ["Sr", 0.1829, 0.1071, 0.5927], ["O", 0.9731, 0.0654, 0.6047], ["O", 0.6006, 0.7612, 0.763], ["Sr", 0.725, 0.6766, 0.3592], ["O", 0.3227, 0.8335, 0.0602], ["Sr", 0.8383, 0.9566, 0.396], ["Si", 0.9094, 0.1915, 0.9931], ["N", 0.735, 0.3167, 0.3456], ["O", 0.2287, 0.4123, 0.4416], ["Sr", 0.5779, 0.978, 0.315], ["Sr", 0.2671, 0.5578, 0.8534], ["Sr", 0.1027, 0.7022, 0.3256], ["Sr", 0.4653, 0.9869, 0.0367], ["Sr", 0.3474, 0.8237, 0.4218], ["O", 0.5881, 0.1754, 0.7731], ["O", 0.3402, 0.3512, 0.8487], ["Sr", 0.7239, 0.1622, 0.1839], ["O", 0.1325, 0.6671, 0.9346], ["O", 0.4052, 0.4518, 0.5935], ["O", 0.5918, 0.6208, 0.4966], ["O", 0.4274, 0.865, 0.2441], ["Sr", 0.3891, 0.2142, 0.2001], ["O", 0.676, 0.8535, 0.3963], ["N", 0.1079, 0.486, 0.7228], ["Si", 0.1637, 0.2993, 0.4112], ["O", 0.9528, 0.817, 0.0642], ["Sr", 0.1475, 0.2889, 0.9223], ["Sr", 0.66, 0.5533, 0.9516], ["N", 0.674, 0.6215, 0.1654], ["Sr", 0.4064, 0.2827, 0.4661], ["Sr", 0.486, 0.6994, 0.1318], ["O", 0.0664, 0.6594, 0.5276], ["O", 0.237, 0.3145, 0.096], ["Sr", 0.7471, 0.8043, 0.1089], ["N", 0.8731, 0.5622, 0.4495], ["Sr", 0.9291, 0.9935, 0.1265], ["Sr", 0.4439, 0.5275, 0.4042], ["O", 0.8653, 0.5902, 0.8805], ["O", 0.3264, 0.6914, 0.7214], ["O", 0.8663, 0.3357, 0.6041], ["Sr", 0.443, 0.7653, 0.8868], ["Sr", 0.1699, 0.0209, 0.3424], ["O", 0.989, 0.0719, 0.2995], ["O", 0.0513, 0.3354, 0.3426], ["O", 0.4257, 0.9626, 0.8452], ["Sr", 0.5056, 0.6055, 0.6686], ["Sr", 0.0391, 0.6711, 0.7658], ["Sr", 0.9038, 0.4117, 0.7867], ["Sr", 0.2402, 0.5833, 0.5691], ["Sr", 0.6293, 0.8253, 0.5751], ["Sr", 0.2427, 0.3426, 0.6764], ["O", 0.3752, 0.1889, 0.6224], ["Sr", 0.6286, 0.4282, 0.1974], ["O", 0.5827, 0.8348, 0.0138], ["O", 0.0545, 0.5539, 0.2075], ["Sr", 0.2225, 0.4578, 0.2438], ["O", 0.0308, 0.1257, 0.0069], ["O", 0.1037, 0.8798, 0.7758], ["O", 0.5457, 0.1553, 0.0789], ["O", 0.2935, 0.6411, 0.3847], ["Sr", 0.3074, 0.8812, 0.6934], ["O", 0.7286, 0.1243, 0.4502], ["O", 0.7063, 0.9833, 0.6643], ["Sr", 0.1352, 0.844, 0.9724], ["Sr", 0.9235, 0.2075, 0.4489], ["Sr", 0.6685, 0.2269, 0.9392], ["Sr", 0.8009, 0.1571, 0.6736], ["O", 0.4567, 0.9123, 0.5578], ["O", 0.3038, 0.0182, 0.1725], ["O", 0.7517, 0.9774, 0.2159], ["Sr", 0.5498, 0.0827, 0.5926], ["N", 0.9016, 0.2392, 0.8702], ["O", 0.6572, 0.4947, 0.732], ["O", 0.8866, 0.7246, 0.6207], ["O", 0.8107, 0.1005, 0.0092], ["O", 0.2084, 0.8486, 0.2513], ["Sr", 0.3836, 0.1506, 0.8136], ["Si", 0.3112, 0.8895, 0.1804], ["Si", 0.9312, 0.6736, 0.5028], ["Sr", 0.6333, 0.9457, 0.8289], ["O", 0.9012, 0.2684, 0.1058], ["O", 0.4331, 0.4203, 0.235], ["O", 0.6028, 0.2802, 0.5291], ["O", 0.9283, 0.7763, 0.4229], ["N", 0.2417, 0.2086, 0.3461], ["O", 0.1852, 0.1584, 0.7813], ["Sr", 0.016, 0.4469, 0.5434], ["Sr", 0.7236, 0.4455, 0.5299], ["O", 0.4469, 0.5907, 0.9658], ["O", 0.197, 0.9258, 0.5125], ["Sr", 0.9064, 0.4435, 0.2726], ["Sr", 0.7611, 0.6573, 0.7422], ["Sr", 0.0212, 0.8793, 0.5937], ["Sr", 0.0237, 0.061, 0.8084], ["Sr", 0.0879, 0.2122, 0.1841], ["Sr", 0.5273, 0.3468, 0.7131], ["O", 0.1109, 0.2657, 0.526], ["O", 0.5485, 0.1774, 0.3469]]}, "run_times": ["r²SCAN and HSE06 on the channel in our DFT code, 2 runs (3 to 12 atoms): 22 to 28 s each on 16 vCPUs (AMD EPYC, Intel Xeon).", "melt, quench and vibrations of the glass with PET-MAD, 6 runs (102 atoms): 2,215 to 2,663 s each on 4 vCPUs (AMD EPYC).", "r²SCAN relaxation of the glass in our DFT code, 5 runs (102 atoms): 178 to 888 s each on 16 vCPUs (AMD EPYC, Intel Xeon).", "levels of the glass in our DFT code, once with HSE06 and twice with dielectric-dependent PBE0, 5 runs (102 atoms): 378 to 586 s each on 16 vCPUs (AMD EPYC, Intel Xeon).", "r²SCAN relaxation of the glass in our DFT code, with no result: 641 s on 16 vCPUs (AMD EPYC).", "melt and quench of the film with PET-MAD, 16 runs (125 atoms): 1,751 to 2,594 s each on 4 vCPUs (AMD EPYC).", "relaxation of the sheet on the film with PET-MAD and D3, 16 runs (161 atoms): 197 to 983 s each on 4 vCPUs (AMD EPYC, Intel Xeon).", "r²SCAN+rVV10 relaxation of the stack in our DFT code, 16 runs (161 atoms): 87 to 239 s each on 16 vCPUs (AMD EPYC, Intel Xeon)."]}